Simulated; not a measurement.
{"step": "H2* + Cl* → HCl* + H*", "face": "RhAl(110)", "about": "Part of a network of reactions for the thermal atomic layer deposition of RhAl on itself. The slab was cut from the crystal at rev-vdW-DF2's lattice (a = 2.990 Å), and is 6.4 Å thick, with its lowest 50% of atoms held and Al and Rh outermost. In rev-vdW-DF2 it had the lowest surface energy of 8 endings of 5 low-index faces that aren't polar, each in its smallest cell, at chemical potentials midway between those of the film's equilibria with its two neighbouring solids. In rev-vdW-DF2's tests of this slab with Cl, CO and an adatom, a finer k-mesh than the energies' moved an energy of adsorption by up to 0.04 eV (2.3%), a wider cell (where the site was the same) by 0.009 eV (0.5%), and more held layers by 0.06 eV (3.7%), where the percentages are of those energies' mean size.", "method": "Plane-wave PAW DFT in our DFT code. rev-vdW-DF2 made the structures and vibrations, from starts that learned potentials proposed, and r²SCAN+rVV10, optB88-vdW and RPBE are single points on those structures. optB88-vdW is close kin to rev-vdW-DF2, so their agreement shows little, and RPBE has no dispersion, so it binds large fragments too weakly. A star marks what is adsorbed. Each fragment is alone in its cell on a clean face, where a film that grows is crowded and rough. Energies are electronic, with no zero-point energy unless they say so. The slab is Al32Rh32, with its lowest 32 atoms held, in a cell of 1.01 nm² by 22.5 Å, with a dipole correction. Its k-mesh is 2×2 shifted for structures and 3×3 for energies, which are extrapolated from a Gaussian smearing of 0.2 eV. Each energy had a search for lower electronic states. rev-vdW-DF2's also tested for a magnet, and the other methods have spin only where it found one. Wavenumbers are with the slab held still, so by the reduced mass the stretch of a bond to one of its atoms is too low, by up to about half where that atom is much the lighter. Reactants and products are each at their lowest found, and apart, from runs that aren't among those timed here. For a metal complex that any cycle doses, a whole silane, H2, O2, O3 and N2O, that is only among the forms in which it lands from the gas. Atoms count as bonded within 1.22 times the sum of their covalent radii plus 0.1 Å, and hollows of different stacking aren't told apart.", "search": "The learned potential PET-MAD began 36 scans and 80 guesses with the bonds half made, and refined the lowest, which it also tried at 24 other places. Another learned potential climbed from 32 copies of the lowest tops. DFT tried 2 of the lowest paths, and a lower one may exist. Moves between sites and conformers are taken to be faster than the step. One calculator jumped between all these structures, which is the likely cause of any warning on its trajectory's energy.", "known_errors": ["Against 15 barriers of small molecules on Ru, Rh, Ir and NiAl, derived from measurements (three are those of functionals that match molecular beams, one of them RPBE), the mean absolute error was 0.41 eV (46% of the mean size) in rev-vdW-DF2, 0.50 (55%) in r²SCAN+rVV10, 0.35 (39%) in optB88-vdW and 0.16 (18%) in RPBE. On average rev-vdW-DF2 put the 7 from the gas 0.56 eV (77%) too low, the 5 splittings on the surface 0.29 eV (31%) too low and the 3 recombinations 0.28 eV (22%) too high. In rev-vdW-DF2, 29 differences between them of over 0.2 eV (0.87 on average) were 58% off, and 86% had the right sign. So rev-vdW-DF2 missed our pass mark (0.2 eV and 25%, with differences under 50% off and 85% right in sign). RPBE met it. Trends between faces are barely tested. No measured case had a halogen, a precursor or a large ligand, or was on Mo or a silicide.", "A random 162 steps were searched again on PET-MAD alone, about three times as hard and from another seed. In rev-vdW-DF2 its top was over 0.1 eV lower (about 14% of a typical barrier) in 24, and that much higher in 11. Only 10 of the lower ones were converged saddles that lead to the products, and those were at most 0.5 eV lower.", "As a test of the program alone, VASP made r²SCAN+rVV10 single points on the same structures for 1099 steps of smaller fragments without spin. Its barriers differed from our DFT code's by a mean 0.004 eV (0.6% of their mean size), and by at most 0.03."], "outcome": "The top is a saddle that was converged on DFT's forces, with a negative curvature along its mode. DFT relaxations from its two sides gave the structures before and after it. Those could stop at 0.05 eV/Å, so either may be a shelf and no true minimum.", "top_above_the_reactants_eV": {"r²SCAN+rVV10": 1.51, "optB88-vdW": 1.3, "RPBE": 1.22}, "reaction_energy_eV": {"rev-vdW-DF2": 1.04, "r²SCAN+rVV10": 1.28, "optB88-vdW": 1.0, "RPBE": 0.75, "range": "0.53 eV, 52% of their mean size (0.28 eV without RPBE)", "signs": "agree"}, "rates": {"about": "By transition-state theory, at kT/h over the highest in free energy of the top and the two sides, with no tunnelling, diffusion or count of equivalent paths. Where two fragments meet, a constant is per site, and is to be multiplied by both coverages. The adsorbate's atoms vibrate harmonically on a rigid slab, with imaginary modes and those under 50 cm⁻¹ raised to that, which understates the entropy of what is loosely bound.", "°C": [200, 300, 400], "forward": {"rev-vdW-DF2_zero_point_change_to_the_top_eV": -0.09, "rev-vdW-DF2_prefactor_over_the_top_at_300_°C_per_s": "8.8e+12", "log10_rate_constant_per_s": {"rev-vdW-DF2": [-0.2, 2.1, 3.8], "r²SCAN+rVV10": [-2.3, 0.4, 2.3], "optB88-vdW": [0.0, 2.3, 3.9], "RPBE": [0.8, 3.0, 4.5], "range": [3.1, 2.6, 2.2], "range_without_RPBE": [2.3, 1.9, 1.6]}}, "backward": {"rev-vdW-DF2_zero_point_change_to_the_top_eV": -0.03, "rev-vdW-DF2_prefactor_over_the_top_at_300_°C_per_s": "8.1e+11", "log10_rate_constant_per_s": {"rev-vdW-DF2": [9.3, 9.7, 10.1], "r²SCAN+rVV10": [9.7, 10.1, 10.3], "optB88-vdW": [9.0, 9.5, 9.9], "RPBE": [7.2, 8.0, 8.6], "range": [2.5, 2.1, 1.7], "range_without_RPBE": [0.7, 0.6, 0.4]}}}, "in_rev-vdW-DF2": {"apart": {"H2*": "H to 1 Rh (×2)", "Cl*": "Cl to 1 Al and 2 Rh", "HCl*": "no bond to the slab", "H*": "H to 1 Al and 2 Rh"}, "along_the_path": {"before": {"eV_against_the_top_on_the_structures_mesh": -1.25, "parting_H1–H2_Å": 0.94, "forming_H2–Cl3_Å": 3.3, "bonded": "H to 1 Rh (×2); Cl to 1 Al and 2 Rh"}, "top": {"eV_against_the_top_on_the_structures_mesh": 0.0, "parting_H1–H2_Å": 1.25, "forming_H2–Cl3_Å": 1.46, "bonded": "H to 1 Rh; Cl to 1 Rh"}, "after": {"eV_against_the_top_on_the_structures_mesh": -0.07, "parting_H1–H2_Å": 2.52, "forming_H2–Cl3_Å": 1.3, "bonded": "H to 1 Rh; Cl to 1 Rh"}}, "at_the_top": {"bonds_to_the_slab_Å": {"H1–Rh(s)": [1.69], "Cl3–Rh(s)": [2.67]}, "own_bonds_Å": {"H2–Cl3": 1.46}, "bader_charge_e": -0.34, "bader_charges_e": {"H1": -0.22, "H2": 0.29, "Cl3": -0.41}, "work_function_eV": {"clean": 5.05, "with_it": 4.96}, "d_band_centre_of_the_bonded_atoms_when_clean_eV": -1.61, "largest_move_of_a_slab_atom_Å": 0.16, "wavenumbers_cm-1": "450i 53 65 231 372 741 757 854 1659", "structure_Å": "H1 0.00 0.00 1.51; H2 -0.96 0.68 1.93; Cl3 -2.11 1.49 2.34; Rh(s) 0.42 -0.30 -0.09; Rh(s) -2.98 2.10 -0.11"}}, "run_times": ["a search for a fragment's poses with the learned potential PET-MAD (66 atoms): 281 s on 16 vCPUs (Intel Xeon).", "a search for a step's saddles with the learned potential PET-MAD (67 atoms): 2,512 s on 16 vCPUs (Intel Xeon).", "rev-vdW-DF2 search for a saddle and its ends in our DFT code, with the learned potential PET-MAD choosing the steps, 2 runs (67 atoms): 368 to 471 s each on 16 vCPUs (AMD EPYC, Intel Xeon).", "rev-vdW-DF2 relaxation of a slab in our DFT code (64 atoms): 21 s on 16 vCPUs (AMD EPYC).", "rev-vdW-DF2 single point on a slab in our DFT code, with a search for lower electronic states, 3 runs (64 to 67 atoms): 12 to 139 s each on 16 vCPUs (AMD EPYC).", "r²SCAN+rVV10 single point on a slab in our DFT code, with a search for lower electronic states, 2 runs (64 to 67 atoms): 55 to 92 s each on 16 vCPUs (AMD EPYC).", "optB88-vdW single point on a slab in our DFT code, with a search for lower electronic states, 2 runs (64 to 67 atoms): 19 to 28 s each on 16 vCPUs (AMD EPYC).", "RPBE single point on a slab in our DFT code, with a search for lower electronic states, 2 runs (64 to 67 atoms): 16 to 19 s each on 16 vCPUs (AMD EPYC).", "searches for saddles and their ends with a learned potential, and not DFT (67 atoms): 13 s on one shared H100.", "rev-vdW-DF2 force constants of an adsorbate by finite differences in our DFT code (67 atoms): 482 s on 16 vCPUs (Intel Xeon)."]}